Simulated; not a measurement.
{"formula": "Na3InSb2", "space_group": "P2_1/c", "property": "refractive index and optical absorption", "method": {"name": "r²SCAN+rVV10 by independent particles, moved to HSE06's gap, without excitons, local fields, phonons or spin–orbit coupling", "program": "dft", "known_error": "In our tests on 54 crystals with direct gaps over 1.2 eV, it missed the refractive index measured below the gap by 3% on average, while Abbe numbers were about a quarter too high, and absorption near the edge was often only half the measured."}, "notes": ["If p, d or f levels of Sb form a band edge, spin–orbit coupling mixes them, which can shrink the spread between polarisations.", "The remaining notes are on the crystal's structure and ground state.", "Without spin–orbit coupling, a narrow gap in r²SCAN+rVV10 of a compound of Sb, Te, Hg or Tl can be too wide as well as too narrow.", "With spin–orbit coupling a gap in r²SCAN+rVV10 is usually too narrow, so it needn't be nearer the real one than the gap without."], "caution": "Some of these results are doubtful; see the notes after them.", "values": {"refractive_index_at_long_wavelengths": 3.34, "electronic_permittivity": 11.2, "refractive_index_at_589_nm": 3.78, "refractive_index_at_589_nm_by_polarisation": {"along c": 3.62, "along b": 3.82, "perpendicular to the bc plane": 3.9}, "birefringence_at_long_wavelengths": 0.107, "birefringence_at_589_nm": 0.276, "abbe_number": null, "onset_of_direct_absorption_at_1_per_μm_eV": 1.12, "onset_above_band_gap_eV": 0.24, "onset_of_direct_absorption_at_10_per_μm_eV": 1.59, "direct_absorption_at_589_nm_per_μm": 26, "efficiency_of_an_ideal_solar_cell_0.5_μm_thick_by_direct_absorption_percent": 24.2}, "structure": {"cell": {"a": 10.286, "b": 7.907, "c": 16.587, "beta": 92.92}, "sites": [["Na", "4e", 0.0626, 0.0104, 0.3935], ["Na", "4e", 0.1163, 0.1527, 0.047], ["Na", "4e", 0.1769, 0.5126, 0.3628], ["Na", "4e", 0.3131, 0.0294, 0.6473], ["Na", "4e", 0.3708, 0.1531, 0.2974], ["Na", "4e", 0.4295, 0.5313, 0.6081], ["In", "4e", 0.1399, 0.6471, 0.7079], ["In", "4e", 0.375, 0.6379, 0.9573], ["Sb", "4e", 0.093, 0.2201, 0.2261], ["Sb", "4e", 0.1496, 0.7388, 0.538], ["Sb", "4e", 0.3716, 0.2287, 0.4773], ["Sb", "4e", 0.3803, 0.7428, 0.7908]], "relaxed_in": "r²SCAN+rVV10", "starting_structure": "a measured one from the Crystallography Open Database"}, "ground_state": {"method": "r²SCAN+rVV10", "program": "dft", "energy_above_hull_meV_per_atom": 0, "magnetic_order": "none"}, "notes_on_the_results": {"notes": ["Every transition is moved up by 0.14 eV, which makes the least direct gap 0.96 eV, as in HSE06. The band gap in HSE06 is 0.88 eV, and without phonons nothing is absorbed between the two.", "The transition across r²SCAN+rVV10's least direct gap, at Γ, is allowed: its Kane energy 2|p|²/m is 2.47 eV, as a mean over polarisations. Another strong transition lies only 0.14 eV higher, and isn't counted.", "Some polarisation reaches 1 per μm at 1.00 eV, and at 1.31 eV all of them do, a spread of 0.30 eV. The first polarisation lies along b and the last at 14° from a, 90° apart.", "Up to 8 eV, the mean ε₂, smoothed by 0.1 eV, has a peak of 15 at 3.1 eV.", "Light of 589 nm lies above the direct gap, so the index there is the real part of a complex one, which we haven't tested and which can change fast with the wavelength. The mean index doesn't rise from 656 nm to 486, where it is 3.96 and 3.71, so it has no Abbe number.", "Sunlight (AM1.5G) offers 52.1 mA/cm² above the band gap of 0.88 eV, of which a film 500 nm thick on a mirror, with no reflection at its front, absorbs 44.2 by direct transitions. With only the radiative loss of a perfect absorber with that gap, a film's efficiency would be 24.2%.", "Spin–orbit coupling, which is left out, narrows the least direct gap by 0.18 eV, and may move the onsets by as much.", "The onsets share the error of HSE06's gap. In our tests on 27 semiconductors to which it gave under 1 eV, HSE06 missed the measured gap by 0.2 eV on average.", "The remaining notes are on the crystal's structure and ground state.", "The ground state's band edges weren't searched for again with spin–orbit coupling, so its gap with that may be too wide."]}, "run_times": {"this_property": ["HSE06 single point with band energies (48 atoms, 4 k-points, bands at 7 k-points): 2.1 min on 32 vCPUs (Intel Xeon).", "r²SCAN+rVV10 single point with independent-particle optics (48 atoms, 32 k-points, 16-point k-mesh for the optics, 518 bands, k·p interpolation between the k-points): 3.0 min on 16 vCPUs (Intel Xeon).", "r²SCAN+rVV10 single point with independent-particle optics (48 atoms, 32 k-points, 1 k-point for the optics, 73 empty bands): 2.0 min on 16 vCPUs (Intel Xeon).", "Together these used 2.4 vCPU-hours."]}}